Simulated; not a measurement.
{"formula": "Na2Mg3SnAs4", "space_group": "Cm", "property": "orbital make-up of the electronic states", "method": {"name": "r²SCAN+rVV10, with Löwdin's projections of the states", "program": "our DFT code", "known_error": "In our tests on 61 crystals, our DFT code and VASP agreed within 0.05 eV on a centre and 1 point on a share nine times in ten, but another choice of orbitals often changes a share by 10 to 60% of itself, and typically moves a centre by 0.1 eV, or by 0.3 for an early metal's d and 0.7 for a metal's p."}, "notes": ["Our DFT code projects the states on free atoms' orbitals, made orthogonal by Löwdin's method, and our own script averages over energy, so counts and shares are approximate.", "A shell's centre is the mean energy of the middle 80% of its filled states, over all its element's atoms, and its marks are the means around their 10% and 90% points. Its count includes its share of the bonds, so a formally empty shell has one too.", "Energies are from the valence-band top, and states are counted down to −17 eV. A shell may have gaps between its marks, so its centre is a mean and needn't be a level. Weight in a distant band can pull a mark far out, and the centre too.", "The shares of the highest filled and the lowest empty state are means over any states that are degenerate with them. Those within 0.3 eV can differ, since a flatter band nearby can outweigh that state.", "The rest of the states lies in shells that aren't named, such as most elements' outer s, or in no orbital, as between the atoms. Most metals' empty p shells aren't projected on, so their neighbours' counts and shares take in part of that weight.", "These states are calculated without spin–orbit coupling, which would split Sn 5p, and could mix or swap the make-up of the band edges.", "The remaining notes are on the crystal's structure and ground state.", "The ground state's two gaps alone don't show whether spin–orbit coupling has inverted the bands."], "caution": "The crystal's structure or ground state is in some doubt; see the notes after the results.", "structure": {"cell": {"a": 16.443, "b": 4.339, "c": 7.544, "beta": 117.13}, "sites": [["Na", "2a", 0, 0, 0], ["Na", "2a", 0.4915, 0, 0.4863], ["Mg", "2a", 0.1606, 0, 0.8122], ["Mg", "2a", 0.2936, 0, 0.6114], ["Mg", "2a", 0.6608, 0, 0.3359], ["Sn", "2a", 0.8018, 0, 0.1446], ["As", "2a", 0.1118, 0, 0.44], ["As", "2a", 0.3585, 0, 0.0164], ["As", "2a", 0.6218, 0, 0.9543], ["As", "2a", 0.8609, 0, 0.5289]], "relaxed_in": "r²SCAN+rVV10", "starting_structure": "a calculated one, made by putting other elements into a structure from the Materials Project or the Crystallography Open Database and relaxing it with the learned potential PET-OMat"}, "values": {"filled_shells": {"Sn 5s": {"electrons_per_atom": 1.3, "centre_eV": -7.99, "lower_mark_eV": -11.7, "upper_mark_eV": -5.9}, "Sn 5p": {"electrons_per_atom": 2.3, "centre_eV": null, "lower_mark_eV": null, "upper_mark_eV": -2.0}, "As 4s": {"electrons_per_atom": 1.7, "centre_eV": -10.07, "lower_mark_eV": -11.3, "upper_mark_eV": -6.3}, "As 4p": {"electrons_per_atom": 4.5, "centre_eV": -1.86, "lower_mark_eV": -4.0, "upper_mark_eV": -0.5}}, "shares_within_0.3_eV_of_the_valence_band_top_percent": {"As 4p": 96, "the rest": 3}, "shares_within_0.3_eV_of_the_conduction_band_bottom_percent": {"As 4p": 46, "Sn 5s": 21, "Sn 5p": 13, "As 4s": 9, "the rest": 11}, "shares_of_the_highest_filled_state_percent": {"As 4p": 97, "the rest": 3}, "shares_of_the_lowest_empty_state_percent": {"As 4p": 68, "Sn 5s": 11, "As 4s": 8, "Sn 5p": 6, "the rest": 8}}, "ground_state": {"method": "r²SCAN+rVV10", "program": "our DFT code", "energy_above_hull_meV_per_atom": 0, "magnetic_order": "none"}, "notes_on_the_results": {"notes": ["Part of Sn 5p lies far down, among the s bands, which pull its lower mark down to −10.5 eV, and can pull its centre too, which comes out at −4.46 eV, so neither is given as a value.", "The remaining notes are on the crystal's structure and ground state.", "In r²SCAN+rVV10, a gap as narrow as this crystal's is often half the real one, or less."]}, "run_times": {"this_property": ["Our DFT code, r²SCAN+rVV10 single point with density of states (10 atoms, 245 k-points, 1,521-point k-mesh for the density of states): 68 s on 16 vCPUs (AMD EPYC)."]}}